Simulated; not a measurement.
{"formula": "RbK2BiI6", "space_group": "R3", "property": "orbital make-up of the electronic states", "method": {"name": "r²SCAN+rVV10, with Löwdin's projections of the states", "program": "our DFT code", "known_error": "In our tests on 61 crystals, our DFT code and VASP agreed within 0.05 eV on a centre and 1 point on a share nine times in ten, but another choice of orbitals often changes a share by 10 to 60% of itself, and typically moves a centre by 0.1 eV, or by 0.3 for an early metal's d and 0.7 for a metal's p."}, "notes": ["Our DFT code projects the states on free atoms' orbitals, made orthogonal by Löwdin's method, and our own script averages over energy, so counts and shares are approximate.", "A shell's centre is the mean energy of the middle 80% of its filled states, over all its element's atoms, and its marks are the means around their 10% and 90% points. Its count includes its share of the bonds, so a formally empty shell has one too.", "Energies are from the valence-band top, and states are counted down to −17 eV. A shell may have gaps between its marks, so its centre is a mean and needn't be a level. Weight in a distant band can pull a mark far out, and the centre too.", "The shares of the highest filled and the lowest empty state are means over any states that are degenerate with them. Those within 0.3 eV can differ, since a flatter band nearby can outweigh that state.", "The rest of the states lies in shells that aren't named, such as most elements' outer s, or in no orbital, as between the atoms. Most metals' empty p shells aren't projected on, so their neighbours' counts and shares take in part of that weight.", "These states are calculated without spin–orbit coupling, which would split Bi 6p, I 5p and Rb 4p.", "The remaining notes are on the crystal's structure and ground state.", "Without spin–orbit coupling, the gap in r²SCAN+rVV10 of a compound of Pb, Bi or Po can be far wider than the real one, as it is in PbTe and Bi₂Te₃.", "With spin–orbit coupling a gap in r²SCAN+rVV10 is usually too narrow, so it needn't be nearer the real one than the gap without."], "values": {"filled_shells": {"Rb 4p": {"electrons_per_atom": 6.0, "centre_eV": -9.67, "lower_mark_eV": -9.8, "upper_mark_eV": -9.6}, "K 3p": {"electrons_per_atom": 6.0, "centre_eV": -12.46, "lower_mark_eV": -12.5, "upper_mark_eV": -12.3}, "Bi 6s": {"electrons_per_atom": 2.0, "centre_eV": -9.76, "lower_mark_eV": -12.0, "upper_mark_eV": -4.0}, "Bi 6p": {"electrons_per_atom": 2.2, "centre_eV": null, "lower_mark_eV": null, "upper_mark_eV": -2.4}, "I 5p": {"electrons_per_atom": 5.5, "centre_eV": -0.74, "lower_mark_eV": -2.2, "upper_mark_eV": -0.1}}, "shares_within_0.3_eV_of_the_valence_band_top_percent": {"I 5p": 97, "Bi 6s": 2, "the rest": 1}, "shares_within_0.3_eV_of_the_conduction_band_bottom_percent": {"Bi 6p": 55, "I 5p": 31, "the rest": 14}, "shares_of_the_highest_filled_state_percent": {"I 5p": 94, "Bi 6s": 6, "the rest": 1}, "shares_of_the_lowest_empty_state_percent": {"Bi 6p": 54, "I 5p": 26, "the rest": 19}}, "structure": {"cell": {"a": 8.688, "c": 22.039}, "sites": [["Rb", "3a", 0, 0, 0], ["K", "3a", 0, 0, 0.1998], ["K", "3a", 0, 0, 0.7199], ["Bi", "3a", 0, 0, 0.5154], ["I", "9b", 0.0547, 0.353, 0.104], ["I", "9b", 0.0582, 0.6762, 0.2678]], "relaxed_in": "r²SCAN+rVV10", "starting_structure": "a calculated one from the Alexandria database"}, "ground_state": {"method": "r²SCAN+rVV10", "program": "our DFT code", "energy_above_hull_meV_per_atom": 46, "magnetic_order": "none"}, "notes_on_the_results": {"notes": ["Part of Bi 6p lies far down, among the s bands, which pull its lower mark down to −9.3 eV, and can pull its centre too, which comes out at −2.99 eV, so neither is given as a value.", "The highest energy at which Rb 4p holds most of the states is −9.60 eV, and the next band begins 0.40 eV above that. The highest energy at which K 3p holds most of the states is −12.35 eV, and the next band begins 0.30 eV above that."]}, "run_times": {"this_property": ["Our DFT code, r²SCAN+rVV10 single point with density of states (10 atoms, 4×4×4 k-mesh, 8×8×8 k-mesh for the density of states): 43 s on 16 vCPUs (AMD EPYC)."]}}